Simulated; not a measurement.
{"formula": "ScAu2Zn2Ga", "space_group": "P-3m1", "property": "plasma frequency and Fermi velocity", "method": {"name": "r²SCAN", "program": "The DFT code and BoltzTraP2 26.3.1", "known_error": "In our tests on 28 metals, its plasma frequencies missed the measured ones by 13% in the median and were mostly too high, most of all in the magnets Fe and FeSn, at 1.7 and 2.6 times the measured."}, "notes": ["BoltzTraP2 interpolated the bands from 606 irreducible k-points. The sums over the Fermi surface are at 300 K, without spin–orbit coupling. The plasma frequency is Drude's, unscreened. All electrons are taken to have one mean free path λ, which isn't calculated. Correlations that make electrons heavier are left out."], "values": {"plasma_frequency_eV": 5.36, "rms_fermi_velocity_1e5_m_per_s": 7.41, "resistivity_times_mean_free_path_1e-16_ohm_m2": 13.7, "lowest_plasma_frequency_eV": 5.26, "highest_plasma_frequency_eV": 5.55, "resistivity_times_mean_free_path_along_best_axis_1e-16_ohm_m2": 13.4, "resistivity_times_mean_free_path_along_worst_axis_1e-16_ohm_m2": 13.9}, "structure": {"cell": {"a": 4.488, "c": 5.816}, "sites": [["Sc", "1a", 0, 0, 0], ["Au", "2d", "1/3", "2/3", 0.2466], ["Zn", "2d", "1/3", "2/3", 0.7423], ["Ga", "1b", 0, 0, 0.5]], "relaxed_in": "r²SCAN", "starting_structure": "a calculated one from the Alexandria database"}, "ground_state": {"method": "r²SCAN", "program": "dft", "energy_above_hull_meV_per_atom": 66, "magnetic_order": "none"}, "notes_on_the_results": {"notes": ["The plasma frequency is 5.26 eV in the ab plane and 5.55 along c, with a root mean square of 5.36. On their own k-mesh, these sums have 0.34 states per eV and atom at the Fermi level.", "The resistivity times λ is 13.9 × 10⁻¹⁶ Ω m² in the ab plane and 13.4 along c, with a harmonic mean of 13.7."]}, "run_times": {"this_property": ["r²SCAN single point with band energies, 4 runs (6 atoms, 525 k-points): from 13 s (bands at 98 k-points) to 20 s (bands at 320 k-points) on 4 vCPUs (AMD EPYC), summing to 67 s.", "r²SCAN single point with band energies (6 atoms, 525 k-points, bands at 606 k-points): 15 s on 16 vCPUs (AMD EPYC).", "BoltzTraP2, band interpolation and Boltzmann transport, 3 runs (6 atoms, 6 bands): from 9 s (231 irreducible k-points) to 12 s (606 irreducible k-points) on 4 vCPUs (AMD EPYC), summing to 32 s.", "Together these used 11 vCPU-minutes."]}}